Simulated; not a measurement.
{"formula": "HgCd2S3", "space_group": "Cmc2_1", "property": "point defect", "of": {"defect": "Li on Cd's site"}, "method": {"name": "r²SCAN+rVV10 supercell at one k-point, searched from several starting structures in PBEsol, corrected for its size, and set against HSE06's band edges", "program": "VASP 6.6.1, with our DFT code for the band edges and the permittivity, and pydefect 0.10.1 for the correction", "known_error": "Twenty-four acceptors' levels were 0.26 eV from measured ones on average, and mostly too deep; formation energies were 0.5 eV off for Schottky and Frenkel pairs, nearly all in halides, and a like calculation of neutral oxygen vacancies was 0.8 eV off."}, "notes": ["Charges from +1 to −1 were calculated, in a supercell of 48 atoms whose images lie 9.9 Å apart. There, at one mean-value k-point, away from Γ, VASP relaxed ten defect structures with PBEsol, and then, with r²SCAN+rVV10, the best at each charge that the defect held. A relaxation stops, often at its first step in the second functional, once it is predicted to gain under 4 meV more in the first or 8 meV in the second, and that gain is counted. One that runs out of steps may have up to 50 meV left. The size correction (after Kumagai and Oba) uses a static permittivity of 11.0 to 12.2 by axis.", "This Li has no valence electron left to give once the defect's charge is −1, so at +1 the further holes are on the host's atoms. Only the nearest neighbours are listed, so longer bonds may be left out.", "The remaining notes are on the crystal's structure and ground state.", "Without spin–orbit coupling, a narrow gap in r²SCAN+rVV10 of a compound of Sb, Te, Hg or Tl can be too wide as well as too narrow."], "structure": {"cell": {"a": 12.447, "b": 7.189, "c": 6.767}, "sites": [["Hg", "4a", 0, 0.1678, 0], ["Cd", "8b", 0.1669, 0.3331, 0.4997], ["S", "4a", 0, 0.1683, 0.6216], ["S", "8b", 0.1679, 0.3351, 0.125]], "relaxed_in": "r²SCAN+rVV10", "starting_structure": "a calculated one from the Alexandria database"}, "values": {"host_band_gap_eV": 1.61, "stable_charges": [1, -1], "transition_levels": [{"charges": "+1/-1", "above_valence_band_eV": 0.2, "below_conduction_band_eV": 1.41}], "formation_energy_with_fermi_level_at_valence_band_top_eV": {"+1": 0.8, "-1": 1.2}, "formation_energy_with_fermi_level_in_mid_gap_eV": 0.4, "growth_for_these_energies": {"favours_the_defect": "most", "chemical_potentials_from_elements_at_0_K_eV": {"Li": -2.27, "Cd": -1.57}, "in_equilibrium_with": ["the phases into which the crystal would decompose, in its place", "elemental S", "solid CdS from the Materials Project", "solid Li₂S from the Materials Project"]}}, "ground_state": {"method": "r²SCAN+rVV10", "program": "our DFT code", "energy_above_hull_meV_per_atom": 17, "magnetic_order": "none"}, "notes_on_the_results": {"notes": ["Aligned by the mean electrostatic potential, HSE06's valence-band top lies 0.36 eV below r²SCAN+rVV10's, and its conduction-band bottom 0.28 eV above r²SCAN+rVV10's, whose gap is 0.98 eV with the supercell's settings. These values leave out spin–orbit coupling, which narrows the ground state's gap by 0.02 eV. Unless it is said below, a deep level stays put while those edges move, so its depth changes by that edge's shift.", "The level (+1/−1) takes more than one electron at once (negative U), and there the charge 0 lies 0.13 eV higher by a hydrogen-like estimate.", "At a charge of −1, it has 4 S at 2.42 to 2.47 Å, where Cd had 4 S at 2.53 Å. At a charge of +1, it has 4 S at 2.31 to 2.40 Å, where Cd had 4 S at 2.53 Å, and lies 0.4 Å off the site, and 2 S atoms have moved 1.0 to 1.1 Å off their sites, and two S have formed a bond of 2.11 Å.", "These energies put the crystal 17 meV per atom above its competing phases of other formulas, which is within the functional's error, so it is taken as level with them, which narrows the chemical potentials' range or fixes them.", "With the Fermi level less than 0.41 eV below the conduction-band bottom its energy is below zero, so it would form until it had pushed the Fermi level back."]}, "run_times": {"this_property": ["Our DFT code, r²SCAN single point, 2 runs (12 atoms): 9 s (36 k-points) and 24 s (128 k-points) on 4 vCPUs (AMD EPYC).", "Our DFT code, r²SCAN single point with band energies, 2 runs (12 atoms, 36 k-points): 11 s (bands at 4 k-points) and 29 s (bands at 55 k-points) on 4 vCPUs (AMD EPYC).", "Our DFT code, HSE06 single point (12 atoms, 64 k-points): 2.5 min on 16 vCPUs (Intel Xeon).", "Our DFT code, r²SCAN single point with band energies (12 atoms, 64 k-points, bands at 4 k-points): 25 s on 4 vCPUs (Intel Xeon).", "Our DFT code, r²SCAN DFPT Γ-point phonons, permittivity and Born charges with their ground state (12 atoms, 96 k-points, 336-point k-mesh for the density and further k-points of its own for the field's response): 4.8 min on 16 vCPUs (Intel Xeon).", "pydefect, finite-size charge corrections, 12 runs: 2 to 3 s each on 4 vCPUs, summing to 26 s.", "Its runs, timed or not, include those on the perfect crystal, and any on an element, but not those behind its hull of competing phases."]}}